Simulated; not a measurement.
{"formula": "ZnSnF4", "space_group": "P1", "property": "lattice thermal conductivity", "of": {"temperature_K": 600}, "method": {"name": "the phonons' Boltzmann equation with three-phonon, four-phonon and isotope scattering, and wave-like tunnelling between branches, on forces from r²SCAN", "program": "The DFT code, phono3py 4.13 and FourPhonon 1.3, with our own scripts for the force constants", "known_error": "In our tests near 300 K, some in PBEsol, crystals that were too anharmonic for this method or had imaginary modes came out at 0.3 to 4 times the measured value."}, "notes": ["The crystal is taken as perfectly ordered, and any mixing of its elements on one kind of site, as in a solid solution, would usually lower the conductivity, and greatly if their masses differ widely.", "An element's sites are numbered in the order in which the structure lists them.", "Wavevectors q are in the reciprocal axes of the conventional cell.", "The values leave out spin–orbit coupling.", "The remaining notes are on the crystal's structure and ground state.", "The gap of a halide in r²SCAN is typically 25 to 35% too narrow, by our tests."], "caution": "Some of these results are doubtful; see the notes after them.", "values": {"conductivity_W_per_m_K": null}, "structure": {"cell": {"a": 4.977, "b": 5.552, "c": 7.033, "alpha": 108.06, "beta": 107.65, "gamma": 90.79}, "sites": [["Zn", "1a", 0, 0, 0], ["Zn", "1a", 0.4938, 0.5338, 0.9866], ["Sn", "1a", 0.2299, 0.5837, 0.3873], ["Sn", "1a", 0.7767, 0.1784, 0.5705], ["F", "1a", 0.0343, 0.9417, 0.7019], ["F", "1a", 0.1507, 0.4289, 0.7158], ["F", "1a", 0.261, 0.7843, 0.129], ["F", "1a", 0.3115, 0.3084, 0.1062], ["F", "1a", 0.6678, 0.7489, 0.8743], ["F", "1a", 0.7358, 0.2587, 0.8878], ["F", "1a", 0.8146, 0.6658, 0.273], ["F", "1a", 0.9926, 0.2081, 0.2996]], "relaxed_in": "r²SCAN", "starting_structure": "a calculated one from the Alexandria database"}, "ground_state": {"method": "r²SCAN", "program": "dft", "energy_above_hull_meV_per_atom": 35, "magnetic_order": "none"}, "notes_on_the_results": {"notes": ["The conductivity isn't settled, since in displacements as large as thermal motion's at 600 K the cubic forces are 31.3% of the harmonic ones, and we trust force constants of the lattice at rest only up to 30%. The fitted force constants give no imaginary phonon.", "Its phonons' widths are on average 20.9% of their frequencies, counting none as over 100%, where we trust this perturbation theory only up to 8%. The solution itself came to 0.84 W/(m K), as a mean over directions. That and the figures below may be far off, and count as no values. In our tests, crystals that were too anharmonic mostly came out at 0.4 to 0.9 times their measured conductivities, but CuI at 4 times. The force constants were fitted to the forces in 296 randomly displaced supercells, with Born charges found by perturbation theory with r²SCAN.", "By direction, the solution came to 0.86 W/(m K) along a, 0.90 along b and 0.84 along c, and its principal values are 0.75, 0.82 and 0.95. The lowest lies 16° from the normal to a and b.", "The heat capacity is 2.75 MJ/(m³ K). In displacements as large as classical thermal motion's, the cubic forces are 31% of the harmonic ones. The strongest bonds set that figure, which says little of a loosely held atom. Over all the modes, most of which carry little heat, the phonons' widths are on average 20.9% of their frequencies. Four-phonon collisions make 34% of the scattering of those that carry the heat.", "Half of the heat is carried by phonons below 37 cm⁻¹, and nine tenths below 266, in a spectrum that reaches 534. Half is carried by free paths of over 1.9 nm, in modes that hold 1.0% of the heat capacity. Half is carried by phonons that are faster than 1.7 km/s, and half by those that live longer than 1.1 ps. These medians follow whichever modes still carry the heat, so more scattering can raise them.", "By frequency, in steps of 50 cm⁻¹ from zero, the shares of the heat are 63, 14, 5, 4, 3, 2, 2 and 2%, with 5% above 400. By branch, counted from the lowest at each wavevector, the first 6 carry 22, 27, 18, 3, 2 and 2%, and the other 30 together 25%.", "These are the 8 modes with the largest shares of the heat on this mesh of 693 wavevectors, each with its number of equivalent wavevectors, its frequency, speed and lifetime, and their joint share: branch 3 at q = (1/11, 0, 0), ×2, 21 cm⁻¹, 3.0 km/s, 5.9 ps, 2.6%; branch 1 at q = (1/11, 0, 0), ×2, 12 cm⁻¹, 2.2 km/s, 9.0 ps, 2.1%; branch 3 at q = (0, 1/9, 0), ×2, 23 cm⁻¹, 3.3 km/s, 3.5 ps, 2.1%; branch 2 at q = (1/11, 0, 0), ×2, 14 cm⁻¹, 2.0 km/s, 11 ps, 2.1%; branch 2 at q = (0, 1/9, 0), ×2, 16 cm⁻¹, 2.2 km/s, 7.6 ps, 2.0%; branch 1 at q = (0, 1/9, 0), ×2, 11 cm⁻¹, 2.4 km/s, 5.3 ps, 1.7%; branch 2 at q = (0, 1/9, −1/7), ×2, 19 cm⁻¹, 2.2 km/s, 4.8 ps, 1.3%; branch 2 at q = (1/11, 0, −1/7), ×2, 15 cm⁻¹, 1.9 km/s, 6.1 ps, 1.2%. The modes nearest Γ also stand for the longer waves that the mesh misses, so their shares, and those of the lowest frequencies, depend on the mesh. The four-phonon rates are sampled at random, so the lifetime and share of a mode that is scattered mostly that way can be far off.", "It would be 16% higher without four-phonon scattering, the same with one isotope of each element, and the same by relaxation times, which treat every collision as resisting the flow. Tunnelling between modes gives 72% of it, or 0.61 W/(m K), which is left out of the shares of the heat above. Our own correction for the longest sound waves, which phono3py's mesh samples poorly, gives 4% of the conductivity. In grains of 100 nm, whose walls scatter every phonon, it is 0.83 W/(m K), or 99% as much. That includes 0.61 W/(m K) of tunnelling, which was calculated again with the walls' scattering added to the modes' widths. Of the heat in those grains, tunnelling aside, half is carried below 39 cm⁻¹ and nine tenths below 280, and the lowest three branches carry 65%. With tunnelling, the conductivity within such a grain is 0.84 W/(m K) along a, 0.88 along b and 0.83 along c. Tunnelling isn't calculated again for the mean values without four-phonon scattering and with one isotope of each element, but is held at 0.61 W/(m K).", "By the fitted force constants, the lowest optical mode at Γ is 48 cm⁻¹, with 70% of its kinetic energy on F (31% on F5 and 13% on F6) and 27% on Sn (22% on Sn2); and the lowest mode of the waves that double the cell, at q = (0, 0, 1/2), is 24 cm⁻¹, moving the atoms mostly along b, with 39% of its kinetic energy on F, 31% on Sn (26% on Sn1) and 30% on Zn (15% on Zn1 and 15% on Zn2). Under 40 cm⁻¹ the fit can be off by tens of cm⁻¹, and can hide a weak instability. A mode can be low because its atoms are heavy, so these shares needn't show which atom is held most loosely.", "At 600 K its phonons are strongly damped. Heat then also shifts their frequencies, which is left out, and can change the value by a third or more.", "A separate calculation of its harmonic spectrum, by frozen waves, found no imaginary mode at its own wavevectors.", "The remaining notes are on the crystal's structure and ground state.", "Another structure of this formula, one from Alexandria in space group P-1, lies 16 meV per atom below the crystal."]}, "run_times": {"this_property": ["Drawing of randomly displaced supercells: 3 s on 4 vCPUs (AMD EPYC).", "r²SCAN single point, 232 runs: from 7 s (36 atoms, 6 k-points) to 28 s (48 atoms, 2×2×2 k-mesh) on 4 vCPUs, summing to 61 min.", "r²SCAN single point, 68 runs: from 5 s (60 atoms, 6 k-points) to 16 s (60 atoms, 12 k-points) on 16 vCPUs, summing to 11 min.", "r²SCAN DFPT permittivity and Born charges with their ground state (12 atoms, 48 k-points, further k-points of its own for the field's response): 18 s on 16 vCPUs (AMD EPYC).", "phono3py and FourPhonon, phonon Boltzmann transport with three-phonon scattering and randomly sampled four-phonon processes, after a fit of force constants to given forces (12 atoms, 693 three-phonon q-points): 19 min on 16 vCPUs (AMD EPYC).", "Together these used 12 vCPU-hours."]}}